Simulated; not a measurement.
{"formula": "Ba3GaN3", "space_group": "P6_3/m", "property": "spin–orbit splittings at the band edges", "method": {"name": "r²SCAN with spin–orbit coupling", "program": "dft", "known_error": "In our tests on 11 semiconductors with no atom heavier than tellurium, r²SCAN's split-off energies were typically 5% under the measured ones (in Carrier and Wei, arXiv:cond-mat/0403409), while its gaps are usually too narrow, and its spin splittings have had only one test against measurement (Sakano et al., arXiv:1205.3005)."}, "notes": ["The bands, and so the gap, were made self-consistent with spin–orbit coupling, with no atom moved.", "The crystal has an inversion, which with time reversal keeps every level twofold, so no band's spins are split."], "values": {"r²SCAN_gap_without_the_coupling_eV": 0.63, "r²SCAN_gap_with_the_coupling_eV": 0.63, "valence_top_at": "K", "conduction_bottom_at": "Γ", "valence_spin_splitting_meV": 0, "valence_spin_splitting_coefficient_α_eV_Å": 0, "conduction_spin_splitting_meV": 0, "conduction_spin_splitting_coefficient_α_eV_Å": 0}, "structure": {"cell": {"a": 8.013, "c": 5.764}, "sites": [["Ba", "6h", 0.3615, 0.0691, 0.25], ["Ga", "2c", "1/3", "2/3", 0.25], ["N", "6h", 0.1085, 0.6914, 0.25]], "relaxed_in": "r²SCAN", "starting_structure": "a calculated one from the Materials Project"}, "ground_state": {"method": "r²SCAN", "program": "dft", "energy_above_hull_meV_per_atom": 0, "magnetic_order": "none"}, "notes_on_the_results": {"notes": ["Without the coupling, neither edge is a threefold level that lies clear of the other bands, so no split-off energy is given.", "The remaining notes are on the crystal's structure and ground state.", "At its size, the gap in r²SCAN is typically 20 to 40% too narrow, by our tests, and can be under half the real one."]}, "run_times": {"this_property": ["r²SCAN+SOC single point with band energies (14 atoms, 80 k-points, with a search for the band edges over many further k-points): 21 s on 16 vCPUs (AMD EPYC)."]}}